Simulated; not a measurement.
{"formula": "Fe3Ni", "space_group": "P4/mmm", "property": "magnetic moments under pressure", "method": {"name": "r²SCAN, from cells of slightly less and more volume with the shape and atoms relaxed, at 0 K", "program": "dft", "known_error": "In our tests of r²SCAN on three strongly magnetic metals, the net moment's fall with pressure was within 12% of the measured one in two of them, but three times too small in YFe₂, and in 29 crystals whose d ln m/d ln V was 1 or more, another meta-GGA found no magnetic order in half, and typically differed by a factor of two in the rest."}, "notes": ["The remaining notes are on the crystal's structure and ground state.", "r²SCAN puts the magnetic metals Cr, Fe and Co too low in energy beside many of their compounds, so one that has been made can seem unstable, most of all where that element is among its competing phases.", "r²SCAN can give a metal moments that are too large, or that the real one lacks, and can choose the wrong order."], "caution": "Some of these results are doubtful; see the notes after them.", "structure": {"cell": {"a": 2.498, "c": 7.431}, "sites": [["Fe", "1a", 0, 0, 0], ["Fe", "2h", 0.5, 0.5, 0.2623], ["Ni", "1b", 0, 0, 0.5]], "relaxed_in": "r²SCAN", "starting_structure": "a calculated one from the Alexandria database"}, "values": {"log_moment_slope_with_log_volume": 0.51, "hydrostatic_bulk_modulus_GPa": 182}, "ground_state": {"method": "r²SCAN", "program": "dft", "energy_above_hull_meV_per_atom": 42, "magnetic_order": "ferromagnetic"}, "notes_on_the_results": {"notes": ["With 2% less and more volume (steps of 0.02 in ln V), and the shape and atoms relaxed, in the same magnetic order, the pressure changes by +3.79 and −3.48 GPa, which is a bulk modulus of 182 GPa. Each 1% of volume changes a by 0.38% and c by 0.24%.", "The integral of the spin density's size, which is 2.52 μB per atom, changes by −1.03% when squeezed and by +0.99% when stretched, so d ln m/d ln V is 0.51. The net moment changes by −0.075 and +0.071 μB per formula unit.", "In this method a strain lowers the structure's energy, so it is mechanically unstable, and these results are for it with its symmetry kept.", "The remaining notes are on the crystal's structure and ground state.", "Another structure of this formula, one built by analogy with a form of Fe₃Co, in space group P4/mmm too but with its atoms arranged differently, lies 18 meV per atom below the crystal."]}, "run_times": {"this_property": ["r²SCAN relaxation in a fixed cell, 5 runs (4 atoms, 4,332 k-points, spin-polarised): from 8 s (1 step) to 30 s (3 steps) on 16 vCPUs, summing to 99 s."]}}